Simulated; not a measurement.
{"formula": "Fe2B2O5", "space_group": "P-1", "property": "each d shell's own U and V, and the gap and moments with them", "method": {"name": "linear response for U and V, starting from the crystal as relaxed in r²SCAN+U (U = 2.5 eV on Fe)", "program": "dft", "settings": {"element": "Fe"}, "run_in": "PBEsol+U+V", "as_run": ["The DFT code calculated U and V by linear response in PBEsol, in the ground state's magnetic order and with no atom moved, and repeated that until they were self-consistent."], "by_quantity": ["band gap, spin moment of Fe: PBEsol with its own U and V"], "in_general": "U, the repulsion within a d shell, and V, that with the ligands' p shells, come from their occupations' response to shifted levels, self-consistently in PBEsol, on the ground state's structure and magnetic order. A U belongs to its functional and orbitals, here the 2+ ions'. Gaps missed measured ones by 0.7 eV on average. A 3d oxide's valence top can be falsely O p, as in LiCoO₂. The DFT code calculates the states, their responses and each U and V. Our own scripts take means, gaps and orbitals' shares from its outputs, and the middle of any V that it gives only as a range.", "caveats": ["U and V are calculated, but the orbitals on which they act were chosen here partly for giving gaps nearer to some measured ones, perhaps including this crystal's."]}, "notes": ["The DFT code calculated U and V by linear response in PBEsol, in the ground state's magnetic order and with no atom moved, and repeated that until they were self-consistent."], "values": {"mean_U_by_linear_response_in_eV": 7.17, "mean_V_to_the_ligands_by_linear_response_in_eV": 0.88, "band_gap_by_PBEsol+U+V_in_eV": 4.08, "largest_moment_of_an_atom_by_PBEsol+U+V_in_μB": 3.42, "d_share_of_the_valence-band_top_by_PBEsol+U+V_in_%": 30}, "structure": {"cell": {"a": 3.265, "b": 6.134, "c": 9.395, "alpha": 104.11, "beta": 90.67, "gamma": 91.83}, "sites": [["Fe", "2i", 0.2373, 0.3636, 0.101], ["Fe", "2i", 0.2652, 0.7908, 0.6373], ["B", "2i", 0.3038, 0.3204, 0.6454], ["B", "2i", 0.3349, 0.8748, 0.1692], ["O", "2i", 0.2139, 0.0866, 0.1792], ["O", "2i", 0.2355, 0.2728, 0.4994], ["O", "2i", 0.2556, 0.5255, 0.7387], ["O", "2i", 0.262, 0.6904, 0.0571], ["O", "2i", 0.4408, 0.1419, 0.7032]], "relaxed_in": "r²SCAN+U (U = 2.5 eV on Fe)", "starting_structure": "a calculated one from the Materials Project"}, "notes_on_the_results": {"notes": ["U: Fe1 7.27 and Fe2 7.08 eV. V: Fe–O 1.42 eV at 2.01 Å and 0.55 eV at 2.34 Å, with 0.68 to 1.21 eV at lengths between. The Fe–O bonds of 2.07 to 2.38 Å take the V of those of 2.04 to 2.34 Å, here and in the mean, since they join the same two atoms of the cell.", "Raising the d levels of one Fe atom drives electrons out of its shell at 0.0448 per eV with the potential held, and at 0.0344 once the other electrons have responded, on average over the Fe atoms. U is roughly the difference of those two rates' reciprocals.", "Occupations of the natural d orbitals, out of 1: Fe1, 6.16 electrons, majority 1.00 × 5 and minority 0.98, 0.09, 0.06, 0.02 × 2; Fe2, 6.17 electrons, majority 1.00 × 5 and minority 0.99, 0.07 × 2, 0.03 × 2.", "Band gap: U and V give 4.08 eV, the same U alone gives 4.08 eV, and plain PBEsol gives none.", "Moments within atomic spheres, with U and V, with the same U alone and with neither, in turn: Fe1 3.41, 3.43 and 3.31; Fe2 3.42, 3.44 and 3.32 μB.", "Within 0.3 eV of the k-mesh's band edges, the valence band is 67% O p and 30% Fe d, and the conduction band 3% Fe d and 97% other orbitals. Here d is counted on the 2+ ions' orbitals, and the other orbitals are all the rest, such as s bands and the other cations' empty shells. So large a U sinks the filled d levels too far: the top came out mostly O p even in oxides whose real top is a 3d shell's, such as LiCoO₂, so this can't show whether the real top is d or p."]}, "run_times": {"this_calculation": ["PBEsol+U+V self-consistent Hubbard parameters by DFPT with ground states and bands (36 atoms, 4 k-points, 6-point q-mesh, spin-polarised): 42 min on 60 vCPUs (Intel Xeon)."]}}